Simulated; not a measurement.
{"material": "amorphous SiO₂/largely crystalline HfO₂ with an oxide layer of 75% Sc and 25% Al", "family": "dipole layers between amorphous silica and largely crystalline hafnia", "design": {"dopant": "Sc", "codopant": "Al", "share": 25}, "added_cations_1e14_per_cm2": {"Al": 1.81, "Sc": 5.44}, "method": "Learned potentials made this structure. NEP89 quenched the two films, and PET-MAD relaxed them, and then, with every mass set to 25 u, melted the middle of the stack at 5000 K, held it at 3200 K for 4.5 ps, cooled it to 1400 K in 9 ps and then to 100 K, and relaxed it. r²SCAN at 500 eV (PAW, Γ point, dipole correction) then relaxed it for up to 12 steps, towards 0.12 eV/Å. Atoms tagged 0 stayed where the potentials put them, and those tagged 2 moved as one body. The undoped stacks' and crystalline oxides' values were calculated beforehand in the DFT code, with the same PAW files. A threshold shift is the vacuum step of a blank, which is the same stack with a layer of HfO₂, less this stack's.", "check_against_measurements": "This method missed its check: for six elements, differences between mean shifts were 0.32 V off, where 0.25 was allowed and predicting no change gives 0.44. That supports a large change's direction, and not its size. The other quantities are unchecked. Measured with Al alone, in other stacks: +40 mV for each 10¹⁴/cm² (Suarez-Segovia et al., IEEE Electron Device Letters), and +0.12 V for 0.56 nm of its oxide (Zheng et al., IEEE Transactions on Electron Devices, 2022). Measured with Sc alone, in other stacks: −0.05 V for a whole film of its oxide, with fixed charge taken out (Adachi et al., ECS Transactions 11(4), 157, 2007).", "limits": "There is no silicon channel, gate metal or fixed charge, and the layer was put at the interface by hand. The potentials have no explicit long-range electrostatics. PET-MAD's energies favour large dipoles more than r²SCAN's do, so it probably exaggerates differences between layers. The slab's free faces can set its gap. The melt's height is fixed by an assumed volume for each oxide, which the added thickness mostly repeats.", "note": "This is one small glass. Its step scatters from glass to glass by 0.6 to 1.2 V, depending on the layer, so only the mean of many is a prediction. A state's shares are as the DFT code divides it among the atoms, and another division would give other shares.", "zero_of_the_shifts": "The blank only adds HfO₂ to HfO₂, which should shift nothing, yet its vacuum step lies 0.26 ± 0.05 V from that of the stack with no layer, for an unknown cause. So the zero of these shifts is unsure by about that much, and those from the blank were mostly more negative than the measured ones. This layer's mean shift is negative from the blank and positive from the stack with no layer, so the calculation doesn't show which way it moves a threshold.", "threshold_shift_of_all_cells_V": {"mean": -0.063, "standard_error": 0.067, "cells": 127, "mean_from_the_stack_with_no_layer": 0.198}, "r2SCAN": {"vacuum_step_hafnia_less_silica_eV": -1.508, "slab_gap_eV": 4.435, "highest_filled_state_shares": {"O": 0.95, "Si": 0.02, "Hf": 0.0, "Sc": 0.01, "Al": 0.01}, "lowest_empty_state_shares": {"O": 0.35, "Si": 0.0, "Hf": 0.38, "Sc": 0.27, "Al": 0.0}, "threshold_shift_V": -0.118, "largest_force_left_eV_per_angstrom": 0.086, "dopants": {"Al": {"effective_coordination_number": 4.12, "oxygen_bond_angstrom": 1.798, "share_of_its_oxygens_on_Si": 0.56, "share_of_its_oxygens_on_Hf": 0.67}, "Sc": {"effective_coordination_number": 4.76, "oxygen_bond_angstrom": 2.062, "share_of_its_oxygens_on_Si": 0.35, "share_of_its_oxygens_on_Hf": 0.7}}, "Si_O_Si_bridges": 41, "oxygens_on_one_Si": 14, "O_O_bonds": 0}, "structure_from_the_learned_potentials": {"cell_angstrom": [10.5, 10.5, 29.0], "elements": "O Si O O O O O O O O O O O Si Si Si O O Si Si O O O O Si Si O Si Si O Si O Si O O O O Si O Si Si O O O Si O O O O O Si O O O O O O O Si O Si O Si O O Si Si Si Si O O O O Hf O O O Hf O O O Hf O O Hf O O Hf Hf O O Hf O O O O Hf O O O O Hf Hf O Hf O Hf Hf O Hf O O O Hf O O Hf O O Hf O O O Hf Hf O Hf O O O O Hf Hf O O Hf O O O O O Hf O O Sc O O O O Sc Al Al Sc Sc O O O O Sc Sc O O O O", "tags": "10011000111011110011001000001110011011000111110101101001111000011100110012112122211122112221111112212122222121121222112122112111221221122111222111111111111111111111", "positions_angstrom": [[0.05, 2.006, 12.7], [8.002, 7.991, 6.27], [7.133, 3.147, 7.641], [8.053, 6.452, 9.643], [1.38, 6.476, 11.173], [8.863, 3.274, 5.733], [6.727, 7.056, 5.883], [1.797, 2.548, 8.72], [0.707, 7.593, 13.521], [3.66, 5.538, 10.941], [5.268, 7.007, 12.493], [3.029, 1.208, 6.806], [4.896, 4.375, 12.906], [8.475, 9.516, 11.528], [0.834, 3.39, 12.282], [5.786, 9.009, 15.239], [7.755, 9.486, 5.608], [6.931, 1.698, 5.384], [4.991, 5.551, 11.801], [5.796, 8.531, 12.299], [6.109, 5.636, 8.016], [7.339, 0.576, 7.744], [0.504, 3.442, 10.658], [2.779, 5.827, 8.621], [5.842, 5.8, 6.429], [6.678, 1.872, 8.511], [9.803, 2.257, 8.189], [6.895, 0.259, 6.185], [4.47, 8.739, 9.637], [2.62, 5.783, 13.624], [1.271, 6.237, 12.836], [10.271, 7.116, 8.401], [10.006, 3.238, 6.87], [0.21, 10.067, 19.459], [5.069, 1.419, 11.905], [5.298, 10.439, 6.188], [7.43, 8.446, 12.191], [6.639, 1.682, 11.563], [10.113, 4.796, 7.316], [2.876, 5.554, 7.022], [8.895, 7.682, 9.059], [6.924, 2.214, 10.044], [7.244, 2.723, 12.65], [6.185, 10.346, 15.998], [1.736, 1.938, 15.981], [2.078, 0.657, 15.061], [8.03, 8.326, 7.854], [6.149, 5.284, 10.707], [1.516, 6.285, 6.437], [5.631, 7.633, 9.39], [0.44, 0.612, 11.905], [4.183, 9.732, 8.353], [7.585, 0.346, 11.503], [0.881, 2.665, 6.221], [4.234, 6.1, 6.298], [9.034, 8.851, 10.162], [4.566, 8.175, 15.918], [5.024, 9.316, 11.085], [2.628, 6.462, 10.126], [3.01, 3.944, 6.828], [10.464, 6.344, 6.977], [6.355, 4.455, 5.613], [4.367, 0.51, 7.391], [0.374, 4.812, 12.896], [0.338, 0.896, 10.298], [6.468, 6.237, 9.442], [2.219, 2.569, 7.14], [7.271, 3.165, 6.028], [0.399, 2.304, 9.473], [3.065, 8.016, 9.944], [9.401, 7.14, 5.971], [5.075, 1.674, 8.294], [8.614, 10.069, 17.497], [9.112, 10.091, 23.188], [0.17, 2.421, 16.038], [1.952, 4.373, 17.91], [5.612, 8.628, 21.795], [9.115, 5.991, 19.455], [2.112, 0.851, 21.608], [2.113, 3.376, 21.797], [7.363, 0.885, 23.564], [0.578, 8.454, 18.269], [0.388, 2.067, 19.873], [0.326, 4.762, 19.761], [7.362, 7.509, 22.085], [3.861, 6.136, 23.556], [7.034, 7.958, 15.497], [5.804, 6.186, 16.092], [2.113, 10.093, 23.19], [3.864, 8.943, 23.616], [9.11, 0.845, 21.605], [3.878, 4.076, 17.291], [5.941, 7.187, 17.966], [3.801, 1.578, 19.943], [9.055, 2.044, 17.992], [7.405, 7.276, 20.011], [6.39, 3.586, 14.208], [3.863, 0.885, 23.56], [2.113, 8.626, 21.797], [5.986, 4.685, 17.584], [5.613, 6.102, 21.603], [0.222, 3.379, 18.231], [3.862, 2.26, 22.089], [9.112, 3.371, 21.8], [5.613, 4.845, 23.185], [7.359, 3.695, 23.615], [3.861, 7.512, 22.086], [9.003, 0.67, 19.476], [7.361, 8.943, 23.611], [2.016, 0.737, 19.413], [3.998, 4.597, 19.414], [0.364, 3.692, 23.615], [9.149, 4.609, 17.871], [5.613, 10.094, 23.188], [9.114, 8.622, 21.797], [0.36, 6.133, 23.565], [5.624, 0.836, 19.453], [3.938, 7.191, 19.874], [9.116, 6.095, 21.604], [2.165, 5.706, 19.513], [2.107, 6.1, 21.606], [3.863, 3.695, 23.614], [5.373, 2.057, 17.703], [3.894, 8.066, 17.956], [0.362, 7.506, 22.09], [2.484, 9.554, 18.414], [5.685, 5.804, 19.496], [0.318, 7.273, 19.975], [0.363, 8.942, 23.616], [7.362, 6.136, 23.556], [4.913, 2.0, 14.614], [2.112, 4.844, 23.188], [7.361, 2.258, 22.09], [4.685, 4.555, 15.324], [3.928, 6.045, 17.115], [0.363, 2.257, 22.089], [5.612, 3.377, 21.794], [7.138, 5.23, 14.938], [7.3, 2.4, 15.774], [7.282, 2.091, 19.856], [5.615, 0.851, 21.608], [9.113, 4.843, 23.188], [0.36, 0.883, 23.56], [7.406, 4.771, 19.739], [7.462, 3.439, 18.21], [2.009, 7.105, 18.09], [9.109, 7.546, 17.97], [2.413, 3.078, 12.852], [9.877, 9.925, 12.297], [8.994, 1.245, 16.06], [5.769, 1.497, 16.069], [3.328, 4.258, 14.068], [3.558, 1.266, 13.14], [8.978, 8.648, 16.064], [5.218, 9.601, 18.566], [2.68, 3.241, 15.603], [7.373, 10.103, 19.871], [9.478, 10.195, 14.896], [7.222, 8.664, 18.558], [0.831, 9.44, 14.322], [0.49, 8.636, 16.245], [5.419, 9.333, 13.677], [1.944, 1.754, 17.642], [1.852, 0.093, 12.512]]}, "structure_after_r2SCAN": {"cell_angstrom": [10.5, 10.5, 29.0], "elements": "O Si O O O O O O O O O O O Si Si Si O O Si Si O O O O Si Si O Si Si O Si O Si O O O O Si O Si Si O O O Si O O O O O Si O O O O O O O Si O Si O Si O O Si Si Si Si O O O O Hf O O O Hf O O O Hf O O Hf O O Hf Hf O O Hf O O O O Hf O O O O Hf Hf O Hf O Hf Hf O Hf O O O Hf O O Hf O O Hf O O O Hf Hf O Hf O O O O Hf Hf O O Hf O O O O O Hf O O Sc O O O O Sc Al Al Sc Sc O O O O Sc Sc O O O O", "tags": "10011000111011110011001000001110011011000111110101101001111000011100110012112122211122112221111112212122222121121222112122112111221221122111222111111111111111111111", "positions_angstrom": [[-0.054, 1.933, 12.594], [8.002, 7.991, 6.27], [7.133, 3.147, 7.641], [8.028, 6.467, 9.652], [1.246, 6.427, 11.085], [8.863, 3.274, 5.733], [6.727, 7.056, 5.883], [1.797, 2.548, 8.72], [0.419, 7.464, 13.404], [3.571, 5.592, 10.927], [5.21, 6.972, 12.48], [3.029, 1.208, 6.806], [4.723, 4.316, 12.795], [8.432, 9.495, 11.541], [0.665, 3.338, 12.156], [5.21, 8.939, 15.144], [7.755, 9.486, 5.608], [6.931, 1.698, 5.384], [4.906, 5.534, 11.754], [5.685, 8.512, 12.265], [6.109, 5.636, 8.016], [7.339, 0.576, 7.744], [0.346, 3.427, 10.557], [2.779, 5.827, 8.621], [5.842, 5.8, 6.429], [6.678, 1.872, 8.511], [9.803, 2.257, 8.189], [6.895, 0.259, 6.185], [4.411, 8.716, 9.61], [2.402, 5.681, 13.54], [1.067, 6.154, 12.742], [10.271, 7.116, 8.401], [10.006, 3.238, 6.87], [-0.437, 9.909, 19.262], [5.111, 1.453, 11.574], [5.298, 10.439, 6.188], [7.329, 8.485, 12.217], [6.7, 1.706, 11.477], [10.113, 4.796, 7.316], [2.876, 5.554, 7.022], [8.895, 7.682, 9.059], [7.066, 2.264, 9.998], [7.18, 2.68, 12.678], [5.58, 10.259, 15.95], [1.112, 1.776, 15.786], [1.309, 0.388, 15.019], [8.03, 8.326, 7.854], [6.086, 5.265, 10.685], [1.516, 6.285, 6.437], [5.576, 7.608, 9.393], [0.425, 0.569, 11.805], [4.183, 9.732, 8.353], [7.618, 0.36, 11.473], [0.881, 2.665, 6.221], [4.234, 6.1, 6.298], [9.008, 8.826, 10.188], [3.926, 8.126, 15.701], [4.954, 9.308, 11.042], [2.535, 6.478, 10.098], [3.01, 3.944, 6.828], [10.464, 6.344, 6.977], [6.355, 4.455, 5.613], [4.367, 0.51, 7.391], [0.17, 4.732, 12.794], [0.269, 0.844, 10.205], [6.447, 6.233, 9.444], [2.219, 2.569, 7.14], [7.271, 3.165, 6.028], [0.373, 2.266, 9.424], [2.982, 8.03, 9.912], [9.401, 7.14, 5.971], [5.075, 1.674, 8.294], [8.035, 9.909, 17.305], [8.456, 9.914, 22.951], [-0.438, 2.317, 15.81], [1.358, 4.198, 17.686], [4.956, 8.45, 21.558], [8.482, 5.825, 19.221], [1.456, 0.673, 21.371], [1.457, 3.198, 21.56], [6.707, 0.707, 23.327], [-0.062, 8.288, 18.09], [-0.247, 1.91, 19.662], [-0.298, 4.605, 19.527], [6.706, 7.332, 21.848], [3.205, 5.958, 23.319], [6.409, 7.851, 15.421], [5.191, 6.054, 15.927], [1.457, 9.915, 22.953], [3.208, 8.766, 23.379], [8.454, 0.668, 21.368], [3.296, 3.886, 17.107], [5.27, 7.059, 17.76], [3.143, 1.424, 19.721], [8.471, 1.89, 17.782], [6.744, 7.116, 19.774], [6.1, 3.505, 14.123], [3.207, 0.708, 23.323], [1.457, 8.448, 21.56], [5.386, 4.571, 17.43], [4.957, 5.924, 21.366], [-0.379, 3.226, 18.009], [3.206, 2.083, 21.852], [8.456, 3.193, 21.563], [4.957, 4.667, 22.948], [6.703, 3.518, 23.378], [3.205, 7.334, 21.85], [8.359, 0.505, 19.241], [6.705, 8.766, 23.375], [1.355, 0.57, 19.2], [3.383, 4.441, 19.187], [-0.292, 3.515, 23.378], [8.535, 4.461, 17.642], [4.957, 9.916, 22.951], [8.458, 8.445, 21.56], [-0.296, 5.956, 23.328], [4.954, 0.691, 19.218], [3.29, 7.018, 19.638], [8.46, 5.917, 21.367], [1.55, 5.531, 19.274], [1.451, 5.922, 21.369], [3.207, 3.517, 23.378], [4.608, 1.968, 17.454], [3.23, 7.91, 17.728], [-0.294, 7.328, 21.853], [1.817, 9.385, 18.201], [5.079, 5.653, 19.281], [-0.333, 7.109, 19.755], [-0.293, 8.764, 23.379], [6.706, 5.959, 23.319], [4.522, 1.865, 14.301], [1.456, 4.666, 22.951], [6.705, 2.08, 21.853], [4.266, 4.281, 15.202], [3.303, 5.884, 16.833], [-0.293, 2.08, 21.852], [4.956, 3.2, 21.557], [6.691, 5.164, 14.905], [6.729, 2.286, 15.743], [6.622, 1.93, 19.589], [4.959, 0.674, 21.371], [8.457, 4.665, 22.952], [-0.296, 0.705, 23.323], [6.8, 4.606, 19.539], [6.877, 3.301, 17.977], [1.364, 6.929, 17.868], [8.457, 7.383, 17.77], [2.268, 3.04, 12.598], [9.871, 9.883, 12.29], [8.423, 1.061, 15.883], [5.156, 1.41, 15.872], [3.017, 4.089, 13.905], [3.54, 1.237, 12.65], [8.361, 8.45, 15.874], [4.533, 9.448, 18.38], [2.172, 2.986, 15.399], [6.712, 9.955, 19.628], [8.834, 9.99, 14.717], [6.573, 8.522, 18.323], [0.293, 9.267, 14.293], [-0.153, 8.405, 16.072], [5.12, 9.332, 13.562], [1.261, 1.599, 17.455], [1.899, 0.123, 12.235]]}, "run_times": ["melt and quench of 2 cells with the learned potential PET-MAD, 64 runs (164 atoms): 2,057 to 5,938 s each on 4 vCPUs (AMD EPYC, Intel Xeon).", "r²SCAN relaxation, 128 runs (164 atoms): 103 to 852 s each on 16 vCPUs (AMD EPYC, Intel Xeon).", "HSE06 single point, 4 runs (164 atoms): 403 to 654 s each on 16 vCPUs (AMD EPYC)."]}